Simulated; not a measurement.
{"formula": "Cr3P", "space_group": "Pm-3n", "property": "orbital make-up of the electronic states", "method": {"name": "r²SCAN, with Löwdin's projections of the states", "program": "our DFT code", "known_error": "In our tests on 61 crystals, our DFT code and VASP agreed within 0.05 eV on a centre and 1 point on a share nine times in ten, but another choice of orbitals often changes a share by 10 to 60% of itself, and typically moves a centre by 0.1 eV, or by 0.3 for an early metal's d and 0.7 for a metal's p."}, "notes": ["Our DFT code projects the states on free atoms' orbitals, made orthogonal by Löwdin's method, and our own script averages over energy, so counts and shares are approximate.", "A shell's centre is the mean energy of the middle 80% of its filled states, over all its element's atoms, and its marks are the means around their 10% and 90% points. Its count includes its share of the bonds, so a formally empty shell has one too.", "Energies are from the Fermi level, and states are counted down to −17 eV. A shell may have gaps between its marks, so its centre is a mean and needn't be a level. Weight in a distant band can pull a mark far out, and the centre too.", "Densities of states are of both spins, and are converged to about 5%, except beside narrow peaks and in dips. Those at the Fermi level are averaged over about 0.1 eV, so beside a steep edge they take in its tail.", "The rest of the states lies in shells that aren't named, such as most elements' outer s, or in no orbital, as between the atoms. Most metals' empty p shells aren't projected on, so their neighbours' counts and shares take in part of that weight.", "The remaining notes are on the crystal's structure and ground state.", "r²SCAN puts the magnetic metals Cr, Fe and Co too low in energy beside many of their compounds, so one that has been made can seem unstable, most of all where that element is among its competing phases."], "caution": "The crystal's structure or ground state is in some doubt; see the notes after the results.", "values": {"filled_shells": {"Cr 3d": {"electrons_per_atom": 5.3, "centre_eV": -2.8, "lower_mark_eV": -6.0, "upper_mark_eV": -0.7}, "P 3p": {"electrons_per_atom": 3.6, "centre_eV": -6.16, "lower_mark_eV": -7.7, "upper_mark_eV": -3.3}}, "states_at_the_fermi_level_per_eV_per_atom": 0.65, "mean_states_per_eV_per_atom_in_ranges_from_the_fermi_level": {"−1.5 to 0 eV": 0.51, "−0.3 to 0 eV": 0.65, "0 to 0.3 eV": 0.73, "0 to 1.5 eV": 1.29}, "shares_at_the_fermi_level_percent": {"Cr 3d": 91, "P 3p": 3, "the rest": 6}, "states_at_the_fermi_level_per_eV_per_atom_of_its_element": {"Cr 3d": 0.79, "P 3p": 0.083}}, "structure": {"cell": {"a": 4.425}, "sites": [["Cr", "6c", 0.25, 0, 0.5], ["P", "2a", 0, 0, 0]], "relaxed_in": "r²SCAN", "starting_structure": "a calculated one from the Alexandria database"}, "ground_state": {"method": "r²SCAN", "program": "our DFT code", "energy_above_hull_meV_per_atom": 128, "magnetic_order": "antiferromagnetic", "kind_of_order_is_decided_in_this_method": false}, "notes_on_the_results": {"notes": ["Within 1.5 eV of the Fermi level the density of states, per eV and atom and averaged over about 0.1 eV, is highest (1.96) at +1.05 eV. Within 1.5 eV of the Fermi level it is lowest (0.30) at −1.35 eV.", "The remaining notes are on the crystal's structure and ground state.", "Another structure of this formula, one built by analogy with a form of V₃P, in space group P4_2/n, lies 84 meV per atom below the crystal.", "Another structure of this formula, one from the Materials Project in space group I-4, lies 79 meV per atom below the crystal.", "The magnetic order is undecided, since the lowest states are too close to rank with confidence. DFT often gives a metal weak moments that the real one lacks, so this one's may not be real."]}, "run_times": {"this_property": ["Our DFT code, r²SCAN single point with density of states (8 atoms, 8×8×8 k-mesh, 15×15×15 k-mesh for the density of states, spin-polarised): 35 s on 16 vCPUs (AMD EPYC)."]}}